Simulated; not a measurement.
{"formula": "Ga5As3Se3", "space_group": "Pmm2", "property": "electronic permittivity and Born charges", "method": {"name": "HSE06 perturbation theory, with the ions held, on the structure from r²SCAN+rVV10", "program": "dft", "known_error": "In our tests of HSE06 on 19 crystals without moments, the electronic permittivity was typically 2% from the measured one, and at worst 35% too low."}, "notes": ["The indices and the reflectance, at normal incidence, hold well below the gap and above the vibrations, and the polarisability is by Clausius and Mossotti's relation. A single permittivity is a mean over directions, and the single index and the reflectance follow from the mean electronic permittivity. The principal indices are listed lowest first, and the birefringence is their spread.", "Tensors have x along a and y in the plane of a and b, and a Born tensor is that of the atom at its site's listed position, with a row for each direction of the field. An element's sites are numbered in the structure's order.", "The structure's stability wasn't tested in HSE06."], "caution": "Some of these results are doubtful; see the notes after them.", "structure": {"cell": {"a": 3.932, "b": 11.768, "c": 5.62}, "sites": [["Ga", "1a", 0, 0, 0], ["Ga", "2g", 0, 0.3419, 0.0079], ["Ga", "2h", 0.5, 0.1695, 0.5033], ["As", "1c", 0.5, 0, 0.2541], ["As", "2g", 0, 0.1718, 0.7573], ["Se", "1b", 0, 0.5, 0.7553], ["Se", "2h", 0.5, 0.3454, 0.2768]], "relaxed_in": "r²SCAN+rVV10", "starting_structure": "a calculated one, made by putting other elements into a structure from the Materials Project or the Crystallography Open Database and relaxing it with the learned potential PET-OMat"}, "values": {"electronic_permittivity": 8.43, "refractive_index": 2.9, "principal_refractive_indices": [2.892, 2.894, 2.922], "birefringence": 0.03, "reflectance_below_the_gap": 0.238, "electronic_polarisability_Å3_per_formula_unit": 44.2, "electronic_permittivity_tensor": [[8.54, 0, 0], [0, 8.36, 0], [0, 0, 8.38]], "born_charges_e": [{"site": "Ga1", "mean": 1.96, "tensor": [[2.08, 0, 0], [0, 1.75, 0], [0, 0, 2.05]]}, {"site": "Ga2", "mean": 2.71, "tensor": [[2.82, 0, 0], [0, 3.06, -0.67], [0, 0.78, 2.25]]}, {"site": "Ga3", "mean": 2.19, "tensor": [[2.19, 0, 0], [0, 1.99, 0.06], [0, -0.02, 2.39]]}, {"site": "As1", "mean": -1.89, "tensor": [[-2.05, 0, 0], [0, -1.6, 0], [0, 0, -2.02]]}, {"site": "As2", "mean": -1.91, "tensor": [[-1.92, 0, 0], [0, -1.86, -0.01], [0, -0.21, -1.95]]}, {"site": "Se1", "mean": -1.9, "tensor": [[-0.88, 0, 0], [0, -3.34, 0], [0, 0, -1.49]]}, {"site": "Se2", "mean": -2.07, "tensor": [[-2.67, 0, 0], [0, -1.59, 0.82], [0, 0.46, -1.96]]}]}, "ground_state": {"method": "r²SCAN+rVV10", "program": "dft", "energy_above_hull_meV_per_atom": 7, "magnetic_order": "none"}, "notes_on_the_results": {"notes": ["Those differ slightly, which adds to the error of any difference between the runs, and can by itself fail a check.", "The field's first k-mesh was too coarse, so HSE06's response is from a finer one.", "Where the gap without exact exchange is narrow or closed, as it is here, HSE06's electronic permittivity can be far off.", "The remaining notes are on the crystal's structure and ground state.", "At its size, the gap in r²SCAN+rVV10 is typically 20 to 40% too narrow, by our tests, and can be under half the real one."]}, "run_times": {"this_property": ["HSE06 single point (11 atoms, 32 k-points): 32 s on 16 vCPUs (Intel Xeon).", "HSE06 DFPT permittivity and Born charges with their ground state (11 atoms, 32 k-points): 12 min on 32 vCPUs (AMD EPYC).", "r²SCAN DFPT permittivity and Born charges with their ground state (11 atoms, 32 k-points): 9.5 min on 4 vCPUs (Intel Xeon Platinum 8488C).", "r²SCAN DFPT permittivity and Born charges with their ground state (11 atoms, 100 k-points, further k-points of its own for the field's response): 2.4 min on 4 vCPUs (AMD EPYC 9R45).", "HSE06 DFPT permittivity and Born charges with their ground state (11 atoms, 150 k-points, further k-points of its own for the field's response): 15 min on 32 vCPUs (AMD EPYC).", "Together these used 15 vCPU-hours."]}}